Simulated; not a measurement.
{"formula": "Hf2Co5B4", "space_group": "Fmmm", "property": "magnetocrystalline anisotropy and orbital moments", "method": {"name": "r²SCAN with spin–orbit coupling, in the projected form, by second variation, summed by tetrahedra, without the spins' canting", "program": "dft", "known_error": "On 20 ferromagnetic metals in our tests, given their measured structures and orders, it had the measured easy direction for 16 and the anisotropy constant within a factor of two for 10, but another order can reverse its sign. r²SCAN has no unique form for spins that can tilt. On 60 random magnets with small cells, in the DFT code but with smearing, older PAW data and coarser k-meshes, the spin–orbit part in its multicollinear form, which we trust less, differed from the projected form's by a median of 21%, and had the other sign for 6."}, "notes": ["With so heavy an element, second variation can be a third off a self-consistent result.", "The anisotropy is for 0 K, and includes the dipolar energy. We haven't tested the orbital moments against measurements.", "The remaining notes are on the crystal's structure and ground state.", "r²SCAN puts the magnetic metals Cr, Fe and Co too low in energy beside many of their compounds, so one that has been made can seem unstable, most of all where that element is among its competing phases.", "r²SCAN can give a metal moments that are too large, or that the real one lacks, and can choose the wrong order."], "structure": {"cell": {"a": 4.847, "b": 8.608, "c": 10.845}, "sites": [["Hf", "8i", 0, 0, 0.3579], ["Co", "4a", 0, 0, 0], ["Co", "8e", 0.25, 0.25, 0], ["Co", "8f", 0.25, 0.25, 0.25], ["B", "16m", 0, 0.1423, 0.1381]], "relaxed_in": "r²SCAN", "starting_structure": "a guess, made by putting other elements into a known structure and scaling its cell"}, "values": {"anisotropy_constant_MJ_per_m3": 0.38, "anisotropy_energy_meV_per_magnetic_atom": 0.068, "easy_axis": "c", "hard_axis": "a", "direction_is_clear_of_the_k_point_error": true, "orbital_moments_μB": {"spins along c": {"Co2": 0.032, "Co3": 0.015}, "spins along b": {"Co2": 0.029, "Co3": 0.013}}}, "ground_state": {"method": "r²SCAN", "program": "dft", "energy_above_hull_meV_per_atom": 111, "magnetic_order": "antiferromagnetic"}, "notes_on_the_results": {"notes": ["In the calculated order, spins are opposed in all of the Co2–Co2 pairs at 2.42 Å and in all of the Co3–Co3 pairs at 2.42 Å. An element's sites are numbered as they come in the structure. The real crystal's pattern can be another.", "Spin–orbit coupling is added to the collinear state by second variation. In r²SCAN the spin moments within atomic spheres are Co2 ±0.60, Co3 ±0.37 μB.", "The easiest direction is c. Spins along b cost 0.068 meV per magnetic atom more, and along a, the hardest, 0.072. The barrier between the first two is K = 0.383 MJ/m³, to within about 0.012 from the k-points and how they are summed.", "In meV per magnetic atom, the energy along b less that along c is made of +0.063 from spin–orbit coupling in second variation with smearing, +0.004 from removing the smearing and +0.001 from the dipolar fields between the atoms (without a sample's shape). Half the change in each element's spin–orbit energy is Hf +0.021, Co +0.039, B +0.000. That splits what two elements cause together equally between them, and would add up to the first part if second order were exact.", "Orbital moments are means over a site's atoms, projected on orthogonalised (Löwdin) atomic orbitals, in second variation, and positive where parallel to the atom's spin.", "The dipolar part is summed over the spin density of the run without spin–orbit coupling. It leaves out each atom's field on itself, taking an atom to be all the points that lie nearest to it.", "In its projected form, r²SCAN sees the spin density only along the direction that is being tested, so a tilt of the spins away from that direction has no exchange field. Symmetry lets the spins cant when they lie along some of these directions. The projected form leaves out the energy of that canting, which can exceed the whole anisotropy, and reverse its sign.", "The finest k-mesh has 1,728 points. The directions' energies are summed on it by tetrahedra, which have no smearing but converge more slowly with the k-mesh. The density, the spin and orbital moments and the elements' shares have a Gaussian smearing of 0.1 eV. The PAW data and the cutoff, of 561 eV, are the defaults of the DFT code."]}, "run_times": {"this_property": ["r²SCAN single point (22 atoms, 216 k-points, spin-polarised): 47 s on 8 vCPUs (Intel Xeon).", "NumPy and SciPy, dipolar sum over the spin density: 9 s on 8 vCPUs (Intel Xeon).", "r²SCAN single point with force-theorem magnetic anisotropy, continued from the converged state (22 atoms, 216 k-points, 1,728-point k-mesh for the non-self-consistent bands, spin-polarised): 9.8 min on 8 vCPUs (Intel Xeon).", "Together these used 86 vCPU-minutes."]}}